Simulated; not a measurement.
{"formula": "Ba3SbN", "space_group": "P6_3/mmc", "property": "lattice thermal conductivity", "of": {"temperature_K": 600}, "method": {"name": "the phonons' Boltzmann equation with three-phonon, four-phonon and isotope scattering, and wave-like tunnelling between branches, on forces from r²SCAN+rVV10", "program": "The DFT code, phono3py 4.13 and FourPhonon 1.3, with our own scripts for the force constants", "known_error": "In our tests near 300 K, some in PBEsol, crystals that were too anharmonic for this method or had imaginary modes came out at 0.3 to 4 times the measured value."}, "notes": ["The crystal is taken as perfectly ordered, and any mixing of its elements on one kind of site, as in a solid solution, would usually lower the conductivity, and greatly if their masses differ widely.", "Wavevectors q are in the reciprocal axes of the conventional cell.", "The values leave out spin–orbit coupling.", "The remaining notes are on the crystal's structure and ground state.", "Without spin–orbit coupling, a narrow gap in r²SCAN+rVV10 of a compound of Sb, Te, Hg or Tl can be too wide as well as too narrow."], "caution": "Some of these results are doubtful; see the notes after them.", "structure": {"cell": {"a": 7.529, "c": 6.627}, "sites": [["Ba", "6h", 0.8396, 0.6792, 0.25], ["Sb", "2c", "1/3", "2/3", 0.25], ["N", "2a", 0, 0, 0]], "relaxed_in": "r²SCAN+rVV10", "starting_structure": "a calculated one from the Materials Project"}, "values": {"conductivity_W_per_m_K": null}, "ground_state": {"method": "r²SCAN+rVV10", "program": "dft", "energy_above_hull_meV_per_atom": 0, "magnetic_order": "none"}, "notes_on_the_results": {"notes": ["The conductivity isn't settled, since at 600 K the calculated widths of its phonons are on average 10.9% of their frequencies, and we trust this perturbation theory only up to 8%. The fitted force constants give no imaginary phonon.", "The solution itself came to 0.75 W/(m K), as a mean over directions. That and the figures below may be far off, and count as no values. In our tests, crystals that were too anharmonic mostly came out at 0.4 to 0.9 times their measured conductivities, but CuI at 4 times. The force constants were fitted to the forces in 68 randomly displaced supercells, with Born charges found by perturbation theory with r²SCAN.", "By direction, the solution came to 0.46 W/(m K) in the plane of a and b, and 1.31 along c.", "The heat capacity is 1.26 MJ/(m³ K). In displacements as large as classical thermal motion's, the cubic forces are 24% of the harmonic ones. The strongest bonds set that figure, which says little of a loosely held atom. Over all the modes, most of which carry little heat, the phonons' widths are on average 10.9% of their frequencies. Four-phonon collisions make 21% of the scattering of those that carry the heat.", "Half of the heat is carried by phonons below 45 cm⁻¹, and nine tenths below 263, in a spectrum that reaches 452 and whose widest gap runs from 156 to 200. Half is carried by free paths of over 2.8 nm, in modes that hold 4.5% of the heat capacity. Half is carried by phonons that are faster than 2.0 km/s, and half by those that live longer than 1.8 ps. These medians follow whichever modes still carry the heat, so more scattering can raise them. Those figures are of the mean over directions. In the worst one, half of the heat is carried by modes that hold 0.53% of the heat capacity, and the carriers' velocities have a median component that way of 1.3 km/s, and their lifetimes a median of 3.3 ps. In the best, those are 3.6%, 2.6 km/s and 1.4 ps.", "By frequency, in steps of 50 cm⁻¹ from zero, the shares of the heat are 55, 23, 4, 0, 3, 7 and 2%, with 4% above 350. By branch, counted from the lowest at each wavevector, the first 6 carry 16, 19, 14, 7, 2 and 3%, and the other 24 together 40%.", "These are the 8 modes with the largest shares of the heat on this mesh of 891 wavevectors, each with its number of equivalent wavevectors, its frequency, speed and lifetime, and their joint share: branch 3 at q = (1/9, 0, 0), ×6, 19 cm⁻¹, 3.3 km/s, 15 ps, 4.7%; branch 2 at q = (1/9, 0, 1/11), ×12, 17 cm⁻¹, 2.4 km/s, 13 ps, 3.5%; branch 2 at q = (1/9, 0, 0), ×6, 12 cm⁻¹, 2.0 km/s, 27 ps, 2.9%; branch 1 at q = (1/3, 2/9, 2/11), ×24, 33 cm⁻¹, 3.0 km/s, 2.6 ps, 1.6%; branch 3 at q = (0, 0, 1/11), ×2, 17 cm⁻¹, 3.7 km/s, 15 ps, 1.6%; branch 3 at q = (1/9, 0, 1/11), ×12, 21 cm⁻¹, 2.6 km/s, 4.7 ps, 1.4%; branch 1 at q = (1/9, 1/9, 1/11), ×12, 18 cm⁻¹, 3.0 km/s, 4.1 ps, 1.4%; branch 2 at q = (2/9, 1/9, 2/11), ×24, 32 cm⁻¹, 2.7 km/s, 2.7 ps, 1.3%. The modes nearest Γ also stand for the longer waves that the mesh misses, so their shares, and those of the lowest frequencies, depend on the mesh. The four-phonon rates are sampled at random, so the lifetime and share of a mode that is scattered mostly that way can be far off.", "It would be 28% higher without four-phonon scattering, the same with one isotope of each element, and 2% lower by relaxation times, which treat every collision as resisting the flow. Tunnelling between modes gives 21% of it, or 0.15 W/(m K), which is left out of the shares of the heat above. Our own correction for the longest sound waves, which phono3py's mesh samples poorly, gives 6% of the conductivity. In grains of 100 nm, whose walls scatter every phonon, it is 0.70 W/(m K), or 93% as much. Of the heat in those grains, tunnelling aside, half is carried below 47 cm⁻¹ and nine tenths below 265, and the lowest three branches carry 45%. With the bulk crystal's tunnelling, the conductivity within such a grain is 0.42 W/(m K) along a, 0.42 along b and 1.25 along c. Tunnelling isn't calculated again for the mean values without four-phonon scattering, with one isotope of each element and in grains, but is held at 0.15 W/(m K).", "By the fitted force constants, the lowest optical mode at Γ is 33 cm⁻¹, moving the atoms mostly perpendicular to c, with 100% of its kinetic energy on Ba; and the lowest mode of the waves that double the cell, at M, is 12 cm⁻¹, moving the atoms mostly along c, with 98% of its kinetic energy on Ba. Under 40 cm⁻¹ the fit can be off by tens of cm⁻¹, and can hide a weak instability.", "At 600 K its phonons are strongly damped. Heat then also shifts their frequencies, which is left out, and can change the value by a third or more.", "A separate calculation of its harmonic spectrum, by frozen waves, found no imaginary mode at its own wavevectors.", "The remaining notes are on the crystal's structure and ground state.", "Learned potentials relaxed some other structures of this formula and put them higher, and DFT didn't calculate them, so one may still be lower."]}, "run_times": {"this_property": ["Drawing of randomly displaced supercells: 1 s on 4 vCPUs (AMD EPYC).", "r²SCAN+rVV10 single point, 72 runs: from 7 s (30 atoms, 2×2×2 k-mesh) to 40 s (50 atoms, 12 k-points) on 16 vCPUs (AMD EPYC), summing to 22 min.", "r²SCAN DFPT permittivity and Born charges with their ground state (10 atoms, 80 k-points, 252-point k-mesh for the density and further k-points of its own for the field's response): 31 s on 16 vCPUs (AMD EPYC).", "phono3py and FourPhonon, phonon Boltzmann transport with three-phonon scattering and randomly sampled four-phonon processes, after a fit of force constants to given forces (10 atoms, 891 three-phonon q-points): 2.6 min on 16 vCPUs (Intel Xeon).", "Together these used 6.6 vCPU-hours."]}}